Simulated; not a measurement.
{"series": "on bare Rh(111): a precursor of Si dissociates at its bond to Cl", "what_changes": "the rest of the precursor", "about": "These values are gathered from the members' own records, and the series may have further members that aren't given here. A pair of members is compared in the methods that have both. The methods disagree on it if two put it in opposite orders, each by more than any stated margin, and it's otherwise too close to tell if one is within that margin. Signs are counted likewise. A percentage is null where the mean size is within the margin. Agreement between methods doesn't show that they're right.", "quantities": [{"quantity": "the adsorption energy, in eV", "methods_and_checks": ["Plane-wave PAW DFT on slabs in the DFT code, with no zero-point terms. A learned potential proposed the structures, r²SCAN+rVV10 converged them, and any other method is a single point on those. This sort of step missed our check against measurements. Against 10 barriers from the gas to the dissociation of H₂, CH₄ and NH₃ on elemental metals, derived from experiments, r²SCAN+rVV10 was off by 0.34 eV on average (55% of their mean size), and too low in 9. Of 24 differences over 0.3 eV between those cases, r²SCAN+rVV10 had the right sign in 24, and was off by 0.26 eV (35%) on average. Most of the references are for a rigid face, where ours relaxes. That of H₂ on Ru is on the way in from the gas, where ours is a later saddle. No precursor was checked. RPBE has no dispersion term, so can put a state that dispersion binds, as it does a large adsorbed molecule, far too high. The methods' agreement is therefore also counted without it."], "members": [{"member": "SiCl₄", "note": "Its own record lists a doubt.", "r²SCAN+rVV10": -0.78, "rev-vdW-DF2": -0.51, "RPBE": 0.69}, {"member": "SiH₂Cl₂", "note": "Its own record lists a doubt.", "r²SCAN+rVV10": -0.67, "rev-vdW-DF2": -0.5, "RPBE": 0.32}], "agreement": {"margin": 0.03, "all methods but RPBE": {"on_each_member's_sign": {"agree": 2, "disagree": 0}, "on_each_pair's_order": {"agree": 0, "disagree": 0, "too_close_to_tell": 1}}, "all methods": {"on_each_member's_sign": {"agree": 0, "disagree": 2}, "on_each_pair's_order": {"agree": 0, "disagree": 1}}, "rev-vdW-DF2 against r²SCAN+rVV10": {"on_each_member's_sign": {"agree": 2, "disagree": 0}, "on_each_pair's_order": {"agree": 0, "disagree": 0, "too_close_to_tell": 1}, "mean_difference": 0.22, "mean_absolute_difference_as_percent_of_the_mean_size": 30.3, "mean_absolute_difference_in_changes_between_members_as_percent_of_their_mean_size": 90.9}, "RPBE against r²SCAN+rVV10": {"on_each_member's_sign": {"agree": 0, "disagree": 2}, "on_each_pair's_order": {"agree": 0, "disagree": 1}, "mean_difference": 1.23, "mean_absolute_difference_as_percent_of_the_mean_size": 169.7, "mean_absolute_difference_in_changes_between_members_as_percent_of_their_mean_size": 436.4}}}]}